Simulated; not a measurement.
{"formula": "SrNiZn2Ga", "space_group": "P4/mmm", "property": "relaxed structure and formation energy", "method": {"name": "r²SCAN", "program": "dft", "known_error": "On alloys and other crystals with few anions or none in our tests, it missed measured formation enthalpies by 0.05 eV per atom and volumes by 1.5% on average. Its competing phases and elements may have used any of our builds. Put on one zero, their energies agreed within 0.13 meV per atom in nine of ten, but about one magnetic run in fifty ended in another state."}, "notes": ["A learned potential took the relaxation's first steps, and DFT finished it. No distortion of lower symmetry was looked for, except any that an order of spins or orbitals brings, so the crystal may be unstable against one.", "The hull is built from a list of measured and predicted phases of these elements, in the same method. Most of those were relaxed by a learned potential and then loosely by DFT, which in a few left the potential's cell as it was.", "In our tests the cohesive energies of 22 transition metals missed by 0.4 eV per atom on average, and a compound carries its elements' errors in proportion.", "The states at the Fermi level are averaged over about 0.1 eV.", "Our list of phases has no other structure of this formula, so none was compared."], "caution": "Some of these results are doubtful; see the notes after them.", "structure": {"cell": {"a": 4.667, "c": 4.56}, "sites": [["Sr", "1a", 0, 0, 0], ["Ni", "1d", 0.5, 0.5, 0.5], ["Zn", "2e", 0, 0.5, 0.5], ["Ga", "1c", 0.5, 0.5, 0]], "relaxed_in": "r²SCAN", "before_relaxation": {"source": "a calculated one from the Alexandria database", "space_group": "P4/mmm", "cell": {"a": 4.728, "c": 4.613}, "sites": [["Sr", "1a", 0, 0, 0], ["Ni", "1d", 0.5, 0.5, 0.5], ["Zn", "2e", 0, 0.5, 0.5], ["Ga", "1c", 0.5, 0.5, 0]]}}, "values": {"formation_energy_eV_per_atom": -0.273, "energy_above_hull_meV_per_atom": 92, "cohesive_energy_eV_per_atom": 2.72, "band_gap_eV": 0.0, "states_at_fermi_level_per_eV_per_atom": 0.59, "unenhanced_sommerfeld_coefficient_mJ_per_K2_per_mol_of_atoms": 1.39, "density_g_per_cm3": 5.8, "volume_Å3_per_atom": 19.87, "magnetic_order": "ferromagnetic", "kind_of_order_is_decided_in_this_method": false, "net_moment_μB_per_formula_unit": 0.21, "dimensions_of_bonding": 3, "is_polar": false, "nearest_neighbours_Å": {"Ni–Ga": 2.28, "Ni–Zn": 2.33, "Sr–Zn": 3.26}, "neighbours": {"Sr": "8 Zn at 3.26 Å and 4 Ga at 3.30 Å [cuboctahedron]", "Ni": "2 Ga at 2.28 Å and 4 Zn at 2.33 Å", "Zn": "2 Ni at 2.33 Å (180° apart), 4 Sr at 3.26 Å and 4 Ga at 3.26 Å", "Ga": "2 Ni at 2.28 Å (180° apart), 8 Zn at 3.26 Å and 4 Sr at 3.30 Å"}, "shortest_distances_of_other_pairs_Å": {"Zn–Zn": 3.3}, "lowest_mixture_of_other_formulas": [{"formula": "SrNi2Zn3", "space_group": "Cmcm", "share_of_atoms": 0.45, "formation_energy_eV_per_atom": -0.267, "structure_is_from": "OQMD"}, {"formula": "SrGa2", "space_group": "P6/mmm", "share_of_atoms": 0.3, "formation_energy_eV_per_atom": -0.602, "structure_is_from": "the Materials Project"}, {"formula": "SrZn5", "space_group": "Pnma", "share_of_atoms": 0.15, "formation_energy_eV_per_atom": -0.26, "structure_is_from": "the Materials Project"}, {"formula": "NiZn", "space_group": "P4/mmm", "share_of_atoms": 0.1, "formation_energy_eV_per_atom": -0.254, "structure_is_from": "the Materials Project"}], "energy_above_that_mixture_meV_per_atom": 92}, "notes_on_the_results": {"notes": ["The formation energy is relative to fcc Sr (ferromagnetic in r²SCAN, unlike the real metal; the moments lower that metal by about 8 meV per Sr atom), ferromagnetic fcc Ni, hcp Zn and α-Ga.", "The magnetic order is undecided, since the lowest states are too close to rank with confidence. DFT often gives a metal weak moments that the real one lacks, so this one's may not be real."]}, "run_times": {"relaxation_and_ground_state": ["The learned potential PET-OMat, first guess at the structure, which DFT may not use (5 atoms): 13 s on 4 vCPUs (AMD EPYC).", "r²SCAN single point, 13 runs: from 10 s (5 atoms, 5×5×5 k-mesh, spin-polarised) to 42 s (5 atoms, 864 k-points, spin-polarised) on 4 vCPUs (Intel Xeon), summing to 4.2 min.", "r²SCAN relaxation, 2 runs (5 atoms, 360 k-points, spin-polarised): 46 s (7 steps) and 56 s (6 steps) on 4 vCPUs (Intel Xeon).", "r²SCAN single point with band energies (5 atoms, 864 k-points, bands at 210 k-points, spin-polarised): 8 s on 16 vCPUs (AMD EPYC).", "Together these used 26 vCPU-minutes."]}}